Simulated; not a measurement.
{"formula": "Ba3InGa4", "space_group": "C2/m", "property": "optical response and colour of a metal", "method": {"name": "r²SCAN", "program": "dft", "known_error": "In our tests on 21 metals, its reflectance near 633 nm missed the measured one by 4 percentage points in the median, but by 19 to 28 in copper, TiN and AuAl₂, and in an earlier test by 38 in VN."}, "notes": ["The spectrum is that of independent particles, without local fields or spin–orbit coupling. The free electrons' damping isn't calculated, but taken as 0.1 eV. The transitions between bands are smeared by 0.1 eV, and their lifetimes, which would smooth peaks and dips, are left out.", "A reflectance is a flat surface's at normal incidence, and the colour is that of its mirror reflection in daylight. They and ε are means over polarisations. The film is free-standing and has that mean ε, and the sunlight is AM1.5G. The sphere is far smaller than the wavelength, and a value for a range is a mean over photon energy.", "The lowest plasmon is taken as the first energy at which ε₁ rises through zero with an ε₂ under 2, or under 5 if that zero is sharp. The strongest peak of energy loss can lie far higher. Over 8 eV ε₁ often grazes zero, so the plasmon can be many eV wide, and another zero could have counted. Its energy hasn't been tested against measurement."], "structure": {"cell": {"a": 19.16, "b": 4.201, "c": 6.267, "beta": 97.16}, "sites": [["Ba", "2a", 0, 0, 0], ["Ba", "4i", 0.153, 0, 0.5748], ["In", "2d", 0, 0.5, 0.5], ["Ga", "4i", 0.2325, 0, 0.1301], ["Ga", "4i", 0.3486, 0, 0.9274]], "relaxed_in": "r²SCAN", "starting_structure": "a calculated one from the Alexandria database"}, "values": {"unscreened_plasma_energy_of_free_electrons_eV": 2.96, "least_unscreened_plasma_energy_over_polarisations_eV": 2.18, "polarisation_of_plasmon_and_onset": "in the direction in which the crystal conducts best", "lowest_plasmon_eV": 10.09, "interband_onset_eV": null, "reflectance_percent": {"450 nm": 43, "550 nm": 47, "633 nm": 51, "650 nm": 52}, "permittivity_at_633_nm": {"ε1": -2.8, "ε2": 13}, "interband_ε2": {"0.5 eV": 70, "0.75 eV": 39, "1 eV": 27, "1.25 eV": 21, "1.5 eV": 16, "2 eV": 13, "3 eV": 8.7, "5 eV": 5.0}, "plasmonic_quality_−ε1/ε2_at_633_nm": 0.21, "colour_CIELAB": {"L*": 75, "a*": 1, "b*": 4, "C*": 4}, "sunlight_absorbed_by_an_opaque_piece_percent": 45, "daylight_through_a_10_nm_film_percent": 35, "width_of_hyperbolic_range_eV": 0.0, "absorption_of_a_small_sphere_in_water_um2_per_um3": {"400 to 700 nm": 23, "700 to 1350 nm": 7.7}, "mean_interband_ε2_from_800_to_2500_nm": 31}, "ground_state": {"method": "r²SCAN", "program": "dft", "energy_above_hull_meV_per_atom": 103, "magnetic_order": "none"}, "notes_on_the_results": {"notes": ["The free electrons' plasma energy is 2.96 eV (3.8 along b, 2.8 at 21° from a and 2.2 at 28° from c). The plasmon is given for light polarised in the direction in which the crystal conducts best. With the transitions between bands, the lowest plasmon lies at 10.09 eV, where that polarisation's ε₁ rises through zero and ε₂, with the free electrons' part, is 0.30.", "For light polarised in the direction in which the crystal conducts best, the ε₂ of the transitions between bands is already over 1 at 0.3 eV, the lowest energy that is looked at, so no onset is given. A clear window, in which it stays under 1 just above the plasmon, is looked for only where the plasmon lies under 5 eV.", "At 633 nm, by axis, ε is −6.3 + 15i along b, −2.1 + 9.0i at 35° from c and 0.03 + 15i at 28° from a. Depending on the polarisation, the reflectance runs from 46 to 59%, a contrast of 13 points.", "The absorption of a small sphere of it in water has no strong, clear peak between 0.5 and 5 eV, but rises to 109 μm² per μm³ by 5 eV. The sphere's plasmon needs ε₁ near −3.5 and a small ε₂.", "From 2.24 eV to 4.41 eV, ε₁ is negative for one polarisation and positive for another, and that is the widest of several such stretches. But to count as hyperbolic it has to be larger in size than ε₂ in both, and no such range is 0.05 eV wide. Within that stretch it comes nearest at 3.32 eV, where ε is −3.5 + 9.3i along b and 3.5 + 7.4i at 29° from c."]}, "run_times": {"this_property": ["r²SCAN single point with independent-particle optics (8 atoms, 240 k-points, 120-point k-mesh for the optics, 132 bands, k·p interpolation between the k-points): 72 s on 4 vCPUs (AMD EPYC)."]}}